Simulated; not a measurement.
{"formula": "Y4Se2S", "space_group": "R-3m", "property": "magnetic ground state among collinear orders", "method": {"name": "r²SCAN+rVV10", "program": "dft", "known_error": "On metals with no moment on V to Ni or in an f shell in our tests, it told rightly whether a magnet has a net moment or is an antiferromagnet in 4 of 7, gave moments to 7 of 18 that have no magnetic order, and made weak magnets' moments several times too large. Its competing phases and elements may have used one too. Put on one zero, their energies agreed within 0.13 meV per atom in nine of ten, but about one magnetic run in fifty ended in another state."}, "notes": ["The moments are spins alone, and a site's is that within a sphere whose radius is about 0.4 of its atom's shortest bond.", "A label such as Y1 counts that element's sites, in the structure's order.", "r²SCAN+rVV10 can give a metal moments that are too large, or that the real one lacks, and can choose the wrong order."], "caution": "Some of these results are doubtful; see the notes after them.", "structure": {"cell": {"a": 3.899, "c": 39.4}, "sites": [["Y", "6c", 0, 0, 0.1314], ["Y", "6c", 0, 0, 0.2938], ["Se", "6c", 0, 0, 0.418], ["S", "3a", 0, 0, 0]], "relaxed_in": "r²SCAN+rVV10", "starting_structure": "a calculated one from the Alexandria database"}, "values": {"magnetic_order": "ferromagnetic", "kind_of_order_is_decided_in_this_method": false, "net_moment_μB_per_formula_unit": 1.19, "magnetisation_T": 0.08, "site_moments_μB": {"Y1": 0.2}, "spin_polarisation_at_fermi_level_percent": -32, "list_of_orders": [{"order": "spins opposed in all of the Y1–Y1 pairs at 10.35 Å", "energy_meV_per_magnetic_atom": -0.9}, {"order": "parallel spins (0.2 μB on only half of the Y)", "energy_meV_per_magnetic_atom": -0.1}, {"order": "parallel spins", "energy_meV_per_magnetic_atom": 0}, {"order": "no moments", "energy_meV_per_magnetic_atom": 34}]}, "ground_state": {"method": "r²SCAN+rVV10", "program": "dft", "energy_above_hull_meV_per_atom": 7}, "notes_on_the_results": {"notes": ["By their coarse meshes of k-points, the list's energies can be several meV off.", "The polarisation is averaged over about 0.1 eV, and is negative since it favours the minority spin.", "The magnetic order is undecided, since the lowest states are too close to rank with confidence. One of them has opposed spins and no net moment, and the values are for another.", "No state is clearly lower than this one, of those found from nine collinear starts. The list's distances and energies, per magnetic atom, are from rougher runs with fewer k-points, on the structure relaxed from parallel spins. With the full k-points, and relaxed only where that promised a gain, the best other state lies 0.2 meV per magnetic atom lower. That is so slight that parallel spins are shown by convention. The atoms that count as magnetic here are half of the Y."]}}